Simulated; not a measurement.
{"formula": "Fe3Si", "space_group": "Fm-3m", "property": "surface energy and work function", "of": {"face": "(1 0 0)", "terminations": ["2 Fe, with FeSi at 1.40 Å beneath it as cut", "FeSi, with 2 Fe at 1.40 Å beneath it as cut"]}, "method": {"name": "r²SCAN on a slab", "program": "dft", "known_error": "In our r²SCAN tests on four faces of Fe and Ni, work functions were 0.25 to 1.0 eV too low, and Fe's mean surface energy matched measurement; other magnets' are untested."}, "notes": ["The slab was started in the crystal's magnetic order, and no other was tried at the face.", "The surface stress is rough: in our test on one face of a metal, it went from 0.8 to 1.9 N/m with the mesh and the thickness.", "The moments are sizes, for each element's outermost atoms, however deep those lie. Each is within a sphere whose radius is about 0.4 of its atom's shortest bond, so a change in that bond at the face changes the value by that alone.", "The cut breaks 38.0 Fe–Fe (2.43 to 2.81 Å) and 38.0 Fe–Si (2.43 to 2.81 Å) bonds per nm², for the two new faces together.", "The slab's two sides differ, so its energy and stress are their means, and any pair of numbers is in the order of the terminations.", "The slab is bare and stoichiometric. A learned potential (PET-OMat) chose its cut and starting positions, from which r²SCAN relaxed it, with its middle held. A reconstruction may have been missed, and no other thickness was tried.", "The remaining notes are on the crystal's structure and ground state.", "A real form can lie above another if it is made at high pressure or temperature. DFT can also misrank two forms, as r²SCAN puts rutile above anatase, and hcp Co above bcc.", "r²SCAN puts the magnetic metals Cr, Fe and Co too low in energy beside many of their compounds, so one that has been made can seem unstable, most of all where that element is among its competing phases.", "r²SCAN can give a metal moments that are too large, or that the real one lacks, and can choose the wrong order."], "structure": {"cell": {"a": 5.621}, "sites": [["Fe", "4a", 0, 0, 0], ["Fe", "8c", 0.25, 0.25, 0.25], ["Si", "4b", 0.5, 0.5, 0.5]], "relaxed_in": "r²SCAN", "starting_structure": "a measured one from the Crystallography Open Database", "slab": {"atoms": 16, "thickness_A": 11.2, "surface_cell": {"a": 3.97, "b": 3.97, "gamma": 90.0}}}, "values": {"mean_surface_energy_J_per_m2": 2.26, "work_function_eV": [4.18, 3.93], "mean_tensile_surface_stress_averaged_over_directions_N_per_m": 2.9, "outer_atoms_move_out_from_slab_middle_A": [{"Fe": 0.09}, {"Fe": -0.03, "Si": -0.12}], "moment_within_spheres_of_topmost_atoms_μB": [{"Fe": 3.07}, {"Fe": 3.0}], "their_moment_within_spheres_in_the_crystal_μB": [{"Fe": 2.14}, {"Fe": 2.65}]}, "ground_state": {"method": "r²SCAN", "program": "dft", "energy_above_hull_meV_per_atom": 15, "magnetic_order": "ferromagnetic"}, "notes_on_the_results": {"notes": ["The remaining notes are on the crystal's structure and ground state.", "The crystal lies 15 meV per atom above another structure of this formula, one from our own calculations in space group Pm-3n."]}, "run_times": {"this_property": ["The learned potential PET-OMat, first guess at the structure, which DFT may not use (4 atoms): 8 s on 4 vCPUs (AMD EPYC).", "The learned potential PET-OMat, screening and relaxations of candidate slabs, 3 runs (at most 96 atoms): from 29 s (1 face) to 64 s (7 faces) on 16 vCPUs (AMD EPYC), summing to 2.0 min.", "r²SCAN relaxation in a fixed cell, 5 runs (spin-polarised, cell with vacuum): from 68 s (16 atoms, 100 k-points, 4 steps) to 14 min (32 atoms, 60 k-points, 6 steps) on 16 vCPUs, summing to 30 min.", "r²SCAN single point, 6 runs (spin-polarised): from 62 s (16 atoms, 196 k-points, cell with vacuum) to 7.1 min (32 atoms, 112 k-points, cell with vacuum) on 16 vCPUs, summing to 19 min.", "r²SCAN single point, 3 runs (4 atoms, spin-polarised): from 2.1 min (3,920 k-points) to 4.8 min (4,620 k-points) on 4 vCPUs (AMD EPYC), summing to 9.6 min.", "Together these used 14 vCPU-hours.", "These runs were for 5 cuts of its faces together."]}}